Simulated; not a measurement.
{"formula": "Na2UF6", "space_group": "P-3", "property": "magnetic ordering temperature, exchange couplings and magnons", "method": {"name": "r²SCAN+U (U = 1 eV on uranium) fit to collinear orders' energies, with a classical Monte Carlo", "program": "The DFT code and UppASD 6.0.2", "known_error": "Our tests had too few crystals with such spins to give its error."}, "notes": ["These values belong to the calculated collinear order, which may well not be the real one, and another order would have others.", "The couplings are from the energies of collinear orders, with the relaxed crystal held. 12 runs were made, in cells of up to 36 atoms. The k-meshes have 24 to 64 points.", "The Curie–Weiss temperature is much rougher than an ordering temperature, and can have the wrong sign where couplings compete.", "With the same couplings, quantum spins S would have mean-field and Curie–Weiss temperatures (S + 1)/S times as large as these classical ones.", "With a U the couplings and magnons may still be too strong. Classical spins order too low, which can hide that in the temperature.", "The remaining notes are on the crystal's structure and ground state.", "The ground state's moments on uranium are the spins alone, without the orbital moments that spin–orbit coupling brings. The real moments on uranium, and their order, may be quite different, or they may vanish.", "In our tests on UO₂, CeO₂ and CeF₃, the gap in r²SCAN+U was about 1 to 3 eV too narrow (against the measured gaps in Chen and Kaltsoyannis, J. Phys. Chem. C 126, 11426, 2022; Lukens et al., Chemical Science, 2023; and Itoh et al., Journal of Luminescence, 2009).", "With spin–orbit coupling a gap in r²SCAN+U is usually too narrow, so it needn't be nearer the real one than the gap without.", "r²SCAN+U can choose the wrong magnetic order, or give one to a crystal that really has none."], "caution": "Some of these results are doubtful; see the notes after them.", "structure": {"cell": {"a": 6.085, "c": 7.165}, "sites": [["Na", "1a", 0, 0, 0], ["Na", "1b", 0, 0, 0.5], ["Na", "2d", "1/3", "2/3", 0.1255], ["U", "2d", "1/3", "2/3", 0.6428], ["F", "6g", 0.0841, 0.3917, 0.393], ["F", "6g", 0.0925, 0.384, 0.8559]], "relaxed_in": "r²SCAN+U (U = 1 eV on uranium)", "starting_structure": "a measured one from the Crystallography Open Database"}, "values": {"neel_temperature_K": null}, "ground_state": {"method": "r²SCAN+U", "program": "dft", "energy_above_hull_meV_per_atom": 0, "magnetic_order": "antiferromagnetic", "kind_of_order_is_decided_in_this_method": false}, "notes_on_the_results": {"notes": ["Because of the f moments of U, none of the figures below is given as a value.", "They are fitted to E = −Σ J e·e over pairs of unit vectors, so a positive J favours parallel spins. There are 5 couplings, out to 7.3 Å, which take in those of longer bonds. The fit misses the energies by 0.00 meV per spin, where those energies span 0.27 meV per spin. The spins are U 2.0 μB, by the orders' net moments. Spin–orbit coupling is left out, and the functional describes the f moments of U badly, so what follows may be far from the truth.", "The chief couplings in meV, each with the first atom's number of such neighbours and how their spins lie: U–U −0.08 (3 at 4.07 Å, opposed), 0.00 (6 at 6.09 Å, parallel), +0.01 (3 at 6.21 Å, opposed), 0.00 (2 at 7.16 Å, parallel), 0.00 (3 at 7.32 Å, opposed).", "All of one atom's couplings add up to: U +0.22 meV. In such a sum each counts as positive where it favours this order. In the model, parallel spins lie 0.21 meV per spin above this order, with the structure held.", "Cooled in UppASD, the model ends in another collinear order, 0.03 meV per spin below this order. That gain is 20.1% of the cooled state's energy. In that state the U–U pairs at 6.21 Å that are opposed in this order have a mean cosine of +1.00, and the U–U pairs at 7.16 Å that are parallel in this order have a mean cosine of −1.00.", "In a classical Monte Carlo (UppASD) the cooled state orders at 0.67 K, against 1.1 K in mean field. That state isn't the collinear order that was calculated. The Curie–Weiss temperature is −0.77 K.", "The remaining notes are on the crystal's structure and ground state.", "The crystal's relaxation began in space group P3 with 18 atoms in the primitive cell, and ended within 0.03 Å of the higher symmetry of space group P-3.", "The magnetic order is undecided, since the lowest states are too close to rank with confidence.", "The gap depends on the order: in r²SCAN+U and on the same k-points, another state, with a net moment of 2.0 μB per formula unit, has a gap that is 0.14 eV narrower."]}, "run_times": {"this_property": ["r²SCAN+U single point, 2 runs (18 atoms, 4×4×4 k-mesh, spin-polarised): 39 s each on 4 vCPUs (AMD EPYC).", "r²SCAN+U single point, 10 runs (36 atoms, spin-polarised): from 17 s (32 k-points) to 53 s (24 k-points) on 16 vCPUs (AMD EPYC), summing to 6.5 min.", "UppASD, classical Heisenberg Monte Carlo temperature scan with the model's ground state (2 spins and 17 couplings per cell, supercells of some thousands of spins): 24 s on 16 vCPUs (AMD EPYC).", "Together these used 1.9 vCPU-hours."]}}